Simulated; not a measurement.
{"layers_of": "OH", "formula": "HO", "series": "Only the coverage changes.", "face": "Rh(111)", "about": "Part of a network of reactions for the thermal atomic layer deposition of Rh on itself. The slab was cut from the crystal at rev-vdW-DF2's lattice (a = 3.811 Å), and is 6.6 Å thick, with its lowest 50% of atoms held. In rev-vdW-DF2's tests of this slab with Cl, CO and an adatom, a finer k-mesh than the energies' moved an energy of adsorption by up to 0.01 eV (0.6%), a wider cell (where the site was the same) by 0.04 eV (2.1%), and more held layers by 0.06 eV (3.0%), where the percentages are of those energies' mean size. The clean slab has no moment in rev-vdW-DF2, but r²SCAN+rVV10 has a magnetic state that is 3 meV an atom lower, which isn't used.", "method": "Plane-wave PAW DFT in our DFT code. rev-vdW-DF2 made the structures and vibrations, from starts that learned potentials proposed, and r²SCAN+rVV10, optB88-vdW and RPBE are single points on those structures. optB88-vdW is close kin to rev-vdW-DF2, so their agreement shows little. RPBE has no dispersion, so it binds large fragments too weakly, to the slab and to each other. A star marks what is adsorbed. Energies are electronic, with no zero-point energy unless they say so. PET-MAD ran with D3 dispersion. The slab is Rh64, with its lowest 32 atoms held, in a cell of 1.01 nm² by 22.5 Å, with a dipole correction. Its k-mesh is 2×2 shifted for structures and 3×3 shifted for energies, which are extrapolated from a Gaussian smearing of 0.2 eV. Each energy had a search for lower electronic states. rev-vdW-DF2's also tested for a magnet, and the other methods have spin only where it found one. Each layer is the lowest that was found with every copy whole and touching the slab, and with no atom of the slab over about 1.8 Å from its site. It has to repeat with the cell, so an order that doesn't fit is missed. Copies may not come within bonding distance, of about 1.25 single bonds, except by metal, Si or B atoms, or as bare P. Nothing here tests a layer against breaking up, or against a compound of the film.", "known_errors": ["Against 9 binding energies of H, O and small molecules on Ru, Rh and Ir, derived from measurements, the mean absolute error was 0.33 eV (29% of the mean size) in rev-vdW-DF2, 0.49 (43%) in r²SCAN+rVV10, 0.33 (29%) in optB88-vdW and 0.29 (25%) in RPBE. In rev-vdW-DF2, all of them were too strong. RPBE's error is mostly that of NH₃ and two alkanes, which it binds too weakly or not at all. In rev-vdW-DF2, 7 differences between them of over 0.2 eV (0.61 on average) were 25% off, and 100% had the right sign. So rev-vdW-DF2 missed our pass mark (0.2 eV and 25%, with differences under 50% off and 85% right in sign). Trends between faces are barely tested. No measured case had a halogen, a precursor or a large ligand, or was on Mo or a compound.", "Against the 7 densest layers seen in vacuum on Ru and Rh, the mean absolute error was 0.10 of a layer (17% of the mean size) in rev-vdW-DF2, 0.14 (23%) in r²SCAN+rVV10, 0.10 (17%) in optB88-vdW and 0.08 (14%) in RPBE. Ours end where one more molecule binds by under 30 kT, partly at assumed temperatures, and Cl's and Br's were 56% and 31% too dense in rev-vdW-DF2, though slow sticking may limit the measured ones. Against 2 measured falls of binding with coverage on Ru, the mean absolute error was 0.18 eV (41% of the mean size) in rev-vdW-DF2, 0.15 (34%) in r²SCAN+rVV10, 0.18 (40%) in optB88-vdW and 0.07 (16%) in RPBE. So rev-vdW-DF2 met our pass mark (20% in the layers, and 0.2 eV and 50% in the falls). No measured case was of a large ligand, or on Mo or a compound.", "For 42 random fragments and faces, a search twice as long from another seed differed by 0.010 eV a copy on average over 216 counts (4% of their mean change with coverage), and 0.24 at worst, where no atom of the slab had moved by over 0.8 Å. Where one had, it was 0.037 eV a copy on average over 69 counts (11% of their mean change with coverage), and 0.23 at worst.", "In 54 random cases with no spin in the narrower cells, VASP's r²SCAN+rVV10 gave the changes in a copy's mean energy with coverage within 0.011 eV of this program's on average (2.4% of their mean size), and 0.05 eV at worst."], "search": "At each count the learned potential PET-MAD began 80 to 112 relaxations, of ordered and random arrangements and of changes to the lowest. Another learned potential also ranked the lowest, with short anneals. DFT relaxed up to 4 of each count, and a lower one may exist.", "reaction": "H2O(g) → OH* + 0.5 H2(g)", "how_to_read": "A further copy's energy is the mean for those added since the row before. Structures have z from the clean slab's highest atom. Distances between copies leave out H. Only the last listed copy vibrates, with everything else still, and it needn't be a typical one.", "clean_face_in_rev-vdW-DF2": {"sides_Å": [[10.78, 0.0], [-5.39, 9.34]], "repeats_of_its_smallest_cell": 16, "work_function_eV": 5.43, "highest_atoms_Å": "Rh -0.01 0.00 -2.17; Rh -1.35 2.34 -2.17; Rh -2.70 4.67 -2.17; Rh -4.05 7.00 -2.17; Rh 2.69 0.00 -2.17; Rh 1.34 2.34 -2.17; Rh -0.01 4.67 -2.17; Rh -1.35 7.01 -2.17; Rh 5.38 0.00 -2.17; Rh 4.04 2.34 -2.17; Rh 2.69 4.67 -2.17; Rh 1.34 7.01 -2.17; Rh 8.08 0.00 -2.17; Rh 6.73 2.34 -2.17; Rh 5.38 4.67 -2.17; Rh 4.04 7.01 -2.17; Rh -0.01 1.56 0.00; Rh -1.35 3.89 0.00; Rh -2.70 6.23 0.00; Rh -4.05 8.56 0.00; Rh 2.69 1.56 0.00; Rh 1.34 3.89 0.00; Rh -0.01 6.23 0.00; Rh -1.36 8.56 0.00; Rh 5.38 1.56 0.00; Rh 4.04 3.89 0.00; Rh 2.69 6.23 0.00; Rh 1.34 8.56 0.00; Rh 8.08 1.56 0.00; Rh 6.73 3.89 0.00; Rh 5.38 6.23 0.00; Rh 4.03 8.56 0.00"}, "layers": [{"copies": 1, "per_nm²": 1.0, "each_further_copy_eV": {"rev-vdW-DF2": -0.02, "r²SCAN+rVV10": -0.19, "optB88-vdW": -0.04, "RPBE": 0.54, "range": "0.73 eV, 370% of their mean size (0.17 eV without RPBE)", "signs": "differ, but only by RPBE's"}, "in_rev-vdW-DF2": {"copies_by_their_bonds": {"O to 3 Rh": 1}, "bonds_to_the_slab_Å": {"O–Rh": "2.13 to 2.15"}, "mean_bader_charge_e": -0.46, "work_function_eV": 4.97, "largest_move_of_a_slab_atom_Å": 0.06, "the_last_copy's_wavenumbers_cm-1": "208 222 387 481 486 3629", "structure_Å": "O -1.37 5.46 1.46; H -1.38 5.47 2.44"}}, {"copies": 4, "per_nm²": 4.0, "each_further_copy_eV": {"rev-vdW-DF2": -0.09, "r²SCAN+rVV10": -0.2, "optB88-vdW": -0.13, "RPBE": 0.38, "range": "0.58 eV, 290% of their mean size (0.11 eV without RPBE)", "signs": "differ, but only by RPBE's"}, "mean_of_all_copies_eV": {"rev-vdW-DF2": -0.07, "r²SCAN+rVV10": -0.2, "optB88-vdW": -0.11, "RPBE": 0.42}, "in_rev-vdW-DF2": {"copies_by_their_bonds": {"O to 2 Rh": 2, "O to 1 Rh": 1, "O to 3 Rh": 1}, "bonds_to_the_slab_Å": {"O–Rh": "2.08 to 2.15"}, "to_the_nearest_other_copy_Å": "2.59 to 5.41", "mean_bader_charge_e": -0.43, "work_function_eV": 4.93, "largest_move_of_a_slab_atom_Å": 0.08, "the_last_copy_is_bonded": "O to 3 Rh", "the_last_copy's_wavenumbers_cm-1": "220 224 386 476 485 3637", "structure_Å": "O 5.37 6.31 2.11; H 5.36 5.41 2.49; O -3.17 7.52 1.63; H -3.97 7.06 2.08; O 3.14 7.53 1.63; H 3.93 7.07 2.07; O -0.01 3.12 1.46; H -0.01 3.12 2.44"}}, {"copies": 6, "per_nm²": 6.0, "each_further_copy_eV": {"rev-vdW-DF2": 0.01, "r²SCAN+rVV10": -0.08, "optB88-vdW": -0.03, "RPBE": 0.5, "range": "0.58 eV, 374% of their mean size (0.09 eV without RPBE)", "signs": "differ, but only by RPBE's"}, "mean_of_all_copies_eV": {"rev-vdW-DF2": -0.04, "r²SCAN+rVV10": -0.16, "optB88-vdW": -0.08, "RPBE": 0.45}, "in_rev-vdW-DF2": {"copies_by_their_bonds": {"O to 2 Rh": 3, "O to 1 Rh": 2, "O to 3 Rh": 1}, "bonds_to_the_slab_Å": {"O–Rh": "2.00 to 2.15"}, "to_the_nearest_other_copy_Å": "2.54 to 4.21", "mean_bader_charge_e": -0.42, "work_function_eV": 5.08, "largest_move_of_a_slab_atom_Å": 0.09, "the_last_copy_is_bonded": "O to 3 Rh", "the_last_copy's_wavenumbers_cm-1": "216 225 390 466 489 3634", "structure_Å": "O 6.68 3.87 2.07; H 6.43 2.99 2.39; O 3.23 7.39 1.69; H 4.05 6.94 2.10; O -3.13 7.54 1.60; H -3.94 7.06 2.04; O 5.51 6.25 2.06; H 5.78 5.32 2.32; O 0.50 7.56 1.64; H 1.34 7.31 2.09; O -0.01 3.11 1.46; H -0.04 3.15 2.44"}}, {"copies": 8, "per_nm²": 7.9, "each_further_copy_eV": {"rev-vdW-DF2": -0.24, "r²SCAN+rVV10": -0.36, "optB88-vdW": -0.28, "RPBE": 0.26, "range": "0.62 eV, 218% of their mean size (0.12 eV without RPBE)", "signs": "differ, but only by RPBE's"}, "mean_of_all_copies_eV": {"rev-vdW-DF2": -0.09, "r²SCAN+rVV10": -0.21, "optB88-vdW": -0.13, "RPBE": 0.4}, "in_rev-vdW-DF2": {"copies_by_their_bonds": {"O to 2 Rh": 6, "O to 1 Rh": 2}, "bonds_to_the_slab_Å": {"O–Rh": "2.07 to 2.12"}, "to_the_nearest_other_copy_Å": "2.58 to 2.78", "mean_bader_charge_e": -0.42, "work_function_eV": 5.27, "largest_move_of_a_slab_atom_Å": 0.1, "the_last_copy_is_bonded": "O to 2 Rh", "the_last_copy's_wavenumbers_cm-1": "175 249 416 726 799 3412", "structure_Å": "O 5.92 2.77 1.69; H 6.72 2.30 2.10; O 3.14 7.56 1.63; H 3.90 7.05 2.08; O -3.23 7.43 1.68; H -4.04 6.98 2.09; O 5.30 6.22 2.09; H 5.29 5.30 2.43; O -0.48 7.56 1.64; H -1.31 7.30 2.11; O -0.44 2.85 1.62; H -1.21 2.37 2.08; O 8.15 1.52 2.09; H 8.19 0.60 2.41; O 3.15 2.90 1.63; H 3.96 2.62 2.11"}}, {"copies": 10, "per_nm²": 9.9, "each_further_copy_eV": {"rev-vdW-DF2": 0.4, "r²SCAN+rVV10": 0.33, "optB88-vdW": 0.35, "RPBE": 0.93, "range": "0.60 eV, 119% of their mean size (0.07 eV without RPBE)", "signs": "agree"}, "mean_of_all_copies_eV": {"rev-vdW-DF2": 0.01, "r²SCAN+rVV10": -0.1, "optB88-vdW": -0.04, "RPBE": 0.5}, "in_rev-vdW-DF2": {"copies_by_their_bonds": {"O to 2 Rh": 7, "O to 1 Rh": 3}, "bonds_to_the_slab_Å": {"O–Rh": "2.00 to 2.16"}, "to_the_nearest_other_copy_Å": "2.48 to 2.85", "mean_bader_charge_e": -0.41, "work_function_eV": 5.42, "largest_move_of_a_slab_atom_Å": 0.27, "the_last_copy_is_bonded": "O to 2 Rh", "the_last_copy's_wavenumbers_cm-1": "254 316 461 1024 1073 2731", "structure_Å": "O 1.40 8.48 2.09; H 2.21 8.06 2.43; O -3.99 8.67 2.01; H -3.11 8.38 2.34; O -2.22 5.12 1.70; H -1.42 5.46 2.16; O 0.63 5.02 1.69; H 1.50 5.29 2.08; O 3.87 1.66 1.71; H 3.91 0.70 2.08; O -1.30 8.46 2.05; H -0.38 8.27 2.35; O 3.29 5.13 1.68; H 3.97 5.73 2.07; O 4.70 7.36 1.67; H 5.54 7.84 2.06; O -0.70 2.53 1.70; H 0.00 3.08 2.14; O 6.89 1.68 1.67; H 6.89 0.75 2.10"}}, {"copies": 12, "per_nm²": 11.9, "each_further_copy_eV": {"rev-vdW-DF2": 0.15, "r²SCAN+rVV10": 0.04, "optB88-vdW": 0.13, "RPBE": 0.78, "range": "0.74 eV, 269% of their mean size (0.11 eV without RPBE)", "signs": "agree"}, "mean_of_all_copies_eV": {"rev-vdW-DF2": 0.03, "r²SCAN+rVV10": -0.08, "optB88-vdW": -0.01, "RPBE": 0.55}, "in_rev-vdW-DF2": {"copies_by_their_bonds": {"O to 2 Rh": 8, "O to 1 Rh": 4}, "bonds_to_the_slab_Å": {"O–Rh": "2.02 to 2.13"}, "to_the_nearest_other_copy_Å": "2.52 to 2.69", "mean_bader_charge_e": -0.39, "work_function_eV": 5.45, "largest_move_of_a_slab_atom_Å": 0.18, "the_last_copy_is_bonded": "O to 2 Rh", "the_last_copy's_wavenumbers_cm-1": "264 417 467 1121 1176 2335", "structure_Å": "O 0.06 1.63 2.05; H -0.16 2.55 2.35; O 1.40 -0.70 2.05; H 1.19 0.22 2.35; O -1.29 3.97 2.05; H -1.50 4.89 2.35; O -2.64 6.30 2.05; H -2.85 7.22 2.35; O 0.57 7.43 1.67; H 1.23 6.83 2.11; O 1.92 5.09 1.67; H 2.57 4.49 2.11; O 4.62 0.42 1.67; H 5.27 -0.18 2.11; O 3.27 2.76 1.67; H 3.92 2.16 2.11; O 8.70 0.34 1.69; H 9.53 0.85 2.06; O 4.66 7.34 1.69; H 5.49 7.85 2.06; O 7.35 2.68 1.69; H 8.19 3.18 2.06; O 6.01 5.01 1.69; H 6.84 5.52 2.06"}}, {"copies": 14, "per_nm²": 13.9, "each_further_copy_eV": {"rev-vdW-DF2": 0.71, "r²SCAN+rVV10": 0.65, "optB88-vdW": 0.71, "RPBE": 1.41, "range": "0.76 eV, 87% of their mean size (0.06 eV without RPBE)", "signs": "agree"}, "mean_of_all_copies_eV": {"rev-vdW-DF2": 0.13, "r²SCAN+rVV10": 0.03, "optB88-vdW": 0.09, "RPBE": 0.67}, "in_rev-vdW-DF2": {"copies_by_their_bonds": {"O to 2 Rh": 8, "O to 1 Rh": 6}, "bonds_to_the_slab_Å": {"O–Rh": "2.01 to 2.12"}, "to_the_nearest_other_copy_Å": "2.47 to 2.61", "mean_bader_charge_e": -0.38, "work_function_eV": 5.66, "largest_move_of_a_slab_atom_Å": 0.27, "the_last_copy_is_bonded": "O to 2 Rh", "the_last_copy's_wavenumbers_cm-1": "308 351 479 1079 1125 2599", "structure_Å": "O 4.04 1.59 1.66; H 4.06 0.65 2.08; O 9.43 1.59 1.66; H 9.45 0.65 2.08; O -1.45 8.48 2.04; H -0.84 7.77 2.36; O 3.94 8.48 2.04; H 4.54 7.77 2.36; O 5.43 6.24 2.03; H 6.13 6.92 2.27; O -2.33 5.19 1.71; H -1.57 5.65 2.16; O 3.06 5.19 1.71; H 3.82 5.65 2.16; O 1.34 1.48 1.65; H 1.34 0.51 2.04; O -3.96 8.36 2.04; H -2.96 8.28 2.24; O 0.04 6.24 2.03; H 0.74 6.92 2.27; O 6.73 1.48 1.65; H 6.73 0.51 2.04; O 1.43 8.36 2.04; H 2.43 8.28 2.24; O 0.19 3.81 1.60; H 0.27 4.75 2.03; O 5.58 3.82 1.60; H 5.66 4.75 2.03"}}, {"copies": 15, "per_nm²": 14.9, "each_further_copy_eV": {"rev-vdW-DF2": 2.87, "r²SCAN+rVV10": 2.64, "optB88-vdW": 2.85, "RPBE": 3.91, "range": "1.27 eV, 41% of their mean size (0.23 eV without RPBE)", "signs": "agree"}, "mean_of_all_copies_eV": {"rev-vdW-DF2": 0.31, "r²SCAN+rVV10": 0.2, "optB88-vdW": 0.28, "RPBE": 0.89}, "in_rev-vdW-DF2": {"copies_by_their_bonds": {"O to 2 Rh": 13, "O to 1 Rh": 2}, "bonds_to_the_slab_Å": {"O–Rh": "2.00 to 2.22"}, "to_the_nearest_other_copy_Å": "2.43 to 2.68", "mean_bader_charge_e": -0.39, "work_function_eV": 5.13, "largest_move_of_a_slab_atom_Å": 0.15, "the_last_copy_is_bonded": "O to 2 Rh", "the_last_copy's_wavenumbers_cm-1": "255 284 380 739 940 3346", "structure_Å": "O 1.37 1.39 1.68; H 1.47 2.27 2.10; O 4.02 6.22 1.73; H 4.21 7.12 2.09; O 9.41 1.38 1.68; H 9.38 2.27 2.10; O 4.02 1.59 1.61; H 3.99 0.63 2.04; O -1.24 8.54 2.09; H -0.24 8.53 2.24; O -1.37 6.09 1.69; H -1.40 7.03 2.10; O 1.38 8.47 2.05; H 1.65 9.36 2.38; O 5.42 3.88 1.66; H 5.43 4.78 2.05; O 8.10 3.81 1.68; H 8.17 4.71 2.08; O 6.72 1.58 1.71; H 6.65 2.49 2.08; O 1.36 6.06 1.69; H 1.44 6.98 2.13; O -0.01 3.75 1.66; H 0.00 4.65 2.08; O 2.67 3.81 1.65; H 2.59 4.70 2.07; O 5.39 8.45 1.71; H 5.39 9.34 2.13; O 6.75 6.22 1.74; H 6.55 7.12 2.09"}}, {"copies": 16, "per_nm²": 15.9, "each_further_copy_eV": {"rev-vdW-DF2": -1.77, "r²SCAN+rVV10": -0.77, "optB88-vdW": -1.9, "RPBE": -1.64, "range": "1.13 eV, 74% of their mean size (1.13 eV without RPBE)", "signs": "agree"}, "mean_of_all_copies_eV": {"rev-vdW-DF2": 0.18, "r²SCAN+rVV10": 0.14, "optB88-vdW": 0.14, "RPBE": 0.73}, "in_rev-vdW-DF2": {"copies_by_their_bonds": {"O to 1 Rh": 16}, "bonds_to_the_slab_Å": {"O–Rh": "1.93"}, "to_the_nearest_other_copy_Å": "2.63", "mean_bader_charge_e": -0.3, "work_function_eV": 6.25, "largest_move_of_a_slab_atom_Å": 0.04, "the_last_copy's_wavenumbers_cm-1": "277 283 519 684 1079 2992", "structure_Å": "O 1.30 3.84 1.96; H 1.84 3.04 2.24; O 0.02 6.29 1.96; H 0.98 6.22 2.24; O -2.74 6.18 1.96; H -2.20 5.37 2.24; O 8.10 1.62 1.96; H 9.07 1.55 2.24; O 6.69 3.84 1.96; H 7.23 3.04 2.24; O -0.05 1.51 1.96; H 0.50 0.70 2.24; O 2.71 1.62 1.96; H 3.68 1.55 2.24; O 3.99 -0.83 1.96; H 4.54 -1.63 2.24; O 5.41 6.29 1.96; H 6.37 6.22 2.24; O 6.76 -0.71 1.96; H 7.72 -0.78 2.24; O 4.06 3.96 1.96; H 5.03 3.89 2.24; O 1.37 -0.71 1.96; H 2.33 -0.78 2.24; O 5.34 1.51 1.96; H 5.88 0.70 2.24; O 9.38 -0.83 1.96; H 9.93 -1.63 2.24; O 2.65 6.17 1.96; H 3.19 5.37 2.24; O -1.33 3.96 1.96; H -0.36 3.89 2.24"}}], "denser_layers": "With 17 copies PET-MAD's relaxations left no such layer: two copies came within bonding distance (32 starts). DFT didn't try that count. So the last row is where the search ended, and a real layer may saturate before or after it.", "unevenness": "In rev-vdW-DF2 these counts lie above patches of a thinner and a denser layer: 6 (0.30 eV a cell), 10 (0.25 eV a cell), 15 (2.40 eV a cell). Either the copies gather into islands, or the cell or the search missed a lower arrangement.", "whether_the_methods_agree_on_further_copies": {"margin_eV": 0.05, "on_each_member's_sign": {"agree": 4, "disagree": 4, "too_close_to_tell": 1}, "on_each_pair's_order": {"agree": 34, "disagree": 0, "too_close_to_tell": 2}}, "run_times": ["a search for a fragment's layers with the learned potential PET-MAD (104 atoms): 3,104 s on 16 vCPUs (AMD EPYC).", "anneals by molecular dynamics, and relaxations with a learned potential, and not DFT, 9 runs (66 to 96 atoms): 91 to 134 s each on one shared H100.", "relaxations with a learned potential, and not DFT, 9 runs (66 to 96 atoms): 1 to 2 s each on one shared H100.", "rev-vdW-DF2 relaxation of a slab in our DFT code, 37 runs (64 to 96 atoms): 22 to 102 s each on 16 vCPUs (AMD EPYC).", "rev-vdW-DF2 single point on a slab in our DFT code, with a search for lower electronic states, 11 runs (64 to 96 atoms): 21 to 275 s each on 16 vCPUs (AMD EPYC).", "r²SCAN+rVV10 single point on a slab in our DFT code, with a search for lower electronic states, 10 runs (64 to 96 atoms): 102 to 149 s each on 16 vCPUs (AMD EPYC).", "optB88-vdW single point on a slab in our DFT code, with a search for lower electronic states, 10 runs (64 to 96 atoms): 38 to 57 s each on 16 vCPUs (AMD EPYC).", "RPBE single point on a slab in our DFT code, with a search for lower electronic states, 10 runs (64 to 96 atoms): 26 to 47 s each on 16 vCPUs (AMD EPYC).", "rev-vdW-DF2 force constants of an adsorbate by finite differences in our DFT code, 9 runs (66 to 96 atoms): 119 to 167 s each on 16 vCPUs (AMD EPYC)."]}